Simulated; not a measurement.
{"formula": "Cd2Re2O7", "space_group": "Fd-3m", "property": "relaxed structure and ground state", "method": {"name": "HSEsol", "program": "dft", "in_general": "The crystal is relaxed with density functional theory in a plane-wave PAW code, using HSEsol, a hybrid of PBEsol with a quarter of exact exchange at short range, with spin. DFT starts from a learned potential's guess (PET-MAD or PET-OMat) where that lies near the starting structure, and from the starting structure too where the guess goes far. A few collinear magnetic orders are tried wherever a moment survives, and the relaxation keeps the starting symmetry unless such an order lowers it. All this is at 0 K, for perfectly ordered crystals, without zero-point energy, spin–orbit coupling, a Hubbard U or long-range dispersion forces. Here r²SCAN relaxes each crystal first and searches its magnetic orders. HSEsol then relaxes it again on a coarser k-mesh, and its energy is corrected to the usual mesh by the change that r²SCAN shows between the two. In HSE06, where we tested it, that leaves an error of about 2 meV per atom in an insulator, and up to 20 in a metal. Where both functionals give a crystal no moments and a gap of over 0.15 eV, and r²SCAN shows that the coarser mesh displaces its structure, that is corrected in the same way.", "caveats": ["HSEsol keeps HSE06's screening length, which HSE06's authors chose partly by its agreement with 13 solids' measured band gaps."]}, "notes": ["HSEsol began from r²SCAN's result, and ran on a coarser k-mesh. Its energy is corrected to the usual mesh by the change that r²SCAN shows between the two, which in a metal leaves it uncertain by 5 to 20 meV per atom."], "caution": "Some of these results are doubtful; see the notes after them.", "values": {"volume_Å3_per_atom": 11.82, "density_g_per_cm3": 9.06, "formation_energy_eV_per_atom": -1.396, "band_gap_eV": 0.0, "magnetic_order": "ferromagnetic", "net_spin_moment_μB_per_formula_unit": 4.0, "largest_atomic_spin_moment_μB": 0.94}, "structure": {"origin_choice": 2, "cell": {"a": 10.131}, "sites": [["Cd", "16c", 0, 0, 0], ["Re", "16d", 0.5, 0.5, 0.5], ["O", "8a", 0.125, 0.125, 0.125], ["O", "48f", 0.4304, 0.125, 0.125]], "relaxed_in": "HSEsol", "starting_structure": "a measured one from the Crystallography Open Database", "before_relaxation": {"space_group": "Fd-3m", "origin_choice": 2, "cell": {"a": 10.219}, "sites": [["Cd", "16c", 0, 0, 0], ["Re", "16d", 0.5, 0.5, 0.5], ["O", "8a", 0.125, 0.125, 0.125], ["O", "48f", 0.4411, 0.125, 0.125]]}}, "measured": ["Measured at an unlisted temperature: a = 10.219 Å (Donohue et al., Inorganic Chemistry 4, 1152, 1965; COD 4344503). The relaxed volume is 2.6% smaller. In the measured cell, the relaxed fractional coordinates put every atom within 0.11 Å of its measured place."], "notes_on_the_results": {"notes": ["Relaxed Cd₂Re₂O₇: space group Fd-3m, 22 atoms in the primitive cell, 11.82 Å³ per atom, 9.06 g/cm³", "Neighbours: Cd has 8 O (2 at 2.19 and 6 at 2.56 Å, the nearest two 180° apart). Re has 6 O at 1.92 Å [ReO₆ octahedron]. O1 has 4 Cd at 2.19 Å. O2 has 2 Re at 1.92 Å (137° apart) and 2 Cd at 2.56 Å. The shortest Cd–Cd distance is 3.58 Å, Cd–Re 3.58 Å and Re–Re 3.58 Å.", "Formation energy: −1.396 eV per atom, from hcp Cd (space group P6_3/mmc), hcp Re (space group P6_3/mmc) and O₂ molecules.", "Magnetism: undecided, since HSEsol can't rank its best parallel and opposed orders. The results here are for the one that is ferromagnetic, with a net moment of 4.00 μB per formula unit (μ₀M = 0.359 T). The moments within atomic spheres, whose radii are about 0.4 of each atom's shortest bond and so grow with it, are Re 0.94, O2 0.08 μB. r²SCAN searched the magnetic orders from five collinear starts, and its best with opposed spins was then relaxed in HSEsol too. In HSEsol that lies 15.2 meV per Re above parallel spins, give or take 110 on these k-meshes, which is too little to rank them. Only one of the two has a gap, so they may differ in the state of their orbitals and not just in the coupling of their spins. In r²SCAN itself, the best order with opposed spins lies 1.2 meV per Re above parallel spins.", "r²SCAN had relaxed the crystal to 12.17 Å³ per atom.", "Band gap (HSEsol): none, so it is a metal. The run keeps the crystal's symmetry, so it would miss a gap that needs orbitals or charges to order."]}, "run_times": {"this_calculation": ["r²SCAN single point, 6 runs: from 4 s (22 atoms, 4×4×4 k-mesh, light settings) to 25 s (44 atoms, 16 k-points, spin-polarised) on 4 vCPUs (AMD EPYC), summing to 77 s.", "r²SCAN single point, 7 runs (spin-polarised): from 8 s (22 atoms, 432 k-points) to 89 s (44 atoms, 245 k-points) on 16 vCPUs, summing to 3.8 min.", "r²SCAN relaxation, 2 runs (spin-polarised): 11 s (22 atoms, 5×5×5 k-mesh, 4 steps) and 65 s (44 atoms, 72 k-points, 10 steps) on 16 vCPUs.", "r²SCAN+U single point, 9 runs (22 atoms, spin-polarised): from 5 s (3×3×3 k-mesh, light settings) to 17 s (4×4×4 k-mesh) on 4 vCPUs (AMD EPYC), summing to 87 s.", "r²SCAN+U single point, 3 runs (spin-polarised): from 19 s (22 atoms, 7×7×7 k-mesh) to 1.8 min (44 atoms, 245 k-points) on 16 vCPUs, summing to 2.9 min.", "r²SCAN+U search for the lowest filling of the orbitals, 2 runs (22 atoms, 2×2×2 k-mesh, spin-polarised, light settings): 6 to 82 s each on 4 vCPUs (AMD EPYC).", "r²SCAN+U single point, 2 runs (22 atoms, 4×4×4 k-mesh, light settings): 7 s and 47 s (spin-polarised) on 4 vCPUs (AMD EPYC).", "r²SCAN+U single point (44 atoms, 32 k-points, spin-polarised, light settings): 41 s on 16 vCPUs (Intel Xeon).", "HSEsol single point, 2 runs (22 atoms, 32 k-points, spin-polarised): 1.8 to 2.5 min each on 16 vCPUs.", "HSEsol single point, 2 runs (44 atoms, 16 k-points, spin-polarised): 8.0 to 8.4 min each on 32 vCPUs (AMD EPYC).", "PBEsol+U single point, 10 runs (spin-polarised): from 4 s (22 atoms, 2×2×2 k-mesh) to 11 s (44 atoms, 4 k-points) on 4 vCPUs (AMD EPYC), summing to 79 s.", "PBEsol+U search for the lowest filling of the orbitals, 2 runs (spin-polarised, light settings): 53 s (22 atoms, 2×2×2 k-mesh) and 5.7 min (44 atoms, 4 k-points) on 4 vCPUs (AMD EPYC).", "HSEsol relaxation (22 atoms, 32 k-points, spin-polarised, 4 steps): 4.4 min on 16 vCPUs (AMD EPYC).", "HSEsol relaxation (44 atoms, 16 k-points, spin-polarised, 10 steps): 28 min on 32 vCPUs (AMD EPYC).", "Together these used 29 vCPU-hours."]}}